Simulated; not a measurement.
{"formula": "Cu3Au", "space_group": "Pm-3m", "property": "relaxed structure and ground state", "method": {"name": "rVV10", "program": "VASP 6.6.1", "in_general": "The crystal is relaxed with density functional theory in VASP, a plane-wave PAW code, using rVV10, a nonlocal van der Waals functional, with spin. DFT starts from a learned potential's guess (PET-MAD or PET-OMat) where that lies near the starting structure, and from the starting structure too where the guess goes far. A few collinear magnetic orders are tried wherever a moment survives, and the relaxation keeps the starting symmetry unless such an order lowers it. All this is at 0 K, for perfectly ordered crystals, without zero-point energy, spin–orbit coupling or a Hubbard U. VASP gives the energies, forces and stresses, and our own optimiser moves the atoms and the cell, with the stress corrected for the finite cutoff."}, "structure": {"cell": {"a": 3.809}, "sites": [["Cu", "3c", 0, 0.5, 0.5], ["Au", "1a", 0, 0, 0]], "relaxed_in": "rVV10", "starting_structure": "a measured one from the Crystallography Open Database", "before_relaxation": {"space_group": "Pm-3m", "cell": {"a": 3.74}, "sites": [["Cu", "3c", 0, 0.5, 0.5], ["Au", "1a", 0, 0, 0]]}}, "values": {"volume_Å3_per_atom": 13.82, "density_g_per_cm3": 11.65, "formation_energy_eV_per_atom": -0.024, "band_gap_eV": 0.0, "magnetic_order": "none"}, "measured": ["Measured at an unlisted temperature: a = 3.740 Å (Crystal Structures, page 89, 1973; COD 9013496). The relaxed volume is 5.6% larger."], "notes_on_the_results": {"notes": ["Relaxed Cu₃Au: space group Pm-3m, 4 atoms in the primitive cell, 13.82 Å³ per atom, 11.65 g/cm³", "Neighbours: Cu has 8 Cu at 2.69 Å and 4 Au at 2.69 Å [cuboctahedron]. Au has 12 Cu at 2.69 Å [cuboctahedron]. The shortest Au–Au distance is 3.81 Å.", "Formation energy: −0.024 eV per atom, from fcc Cu (space group Fm-3m) and fcc Au (space group Fm-3m).", "Magnetism: no moments. No lower state came from starting with parallel spins.", "Band gap (rVV10): none, so it is a metal. The density of states at the Fermi level, averaged over about 0.1 eV, is 0.28 per eV per atom."]}, "run_times": {"this_calculation": ["VASP, rVV10 single point, 3 runs (4 atoms, light settings): from 15 s (500 k-points) to 30 s (500 k-points, spin-polarised) on 16 vCPUs (AMD EPYC), summing to 64 s.", "The learned potential PET-OMat, finite-difference Hessian to precondition DFT's relaxation, 2 runs (4 atoms): 10 to 11 s each on 4 vCPUs (AMD EPYC).", "VASP, rVV10 relaxation, 2 runs (4 atoms, 3 steps): 60 s (500 k-points) and 87 s (2,048 k-points) on 16 vCPUs.", "VASP, rVV10 single point with band energies (4 atoms, 864 k-points, bands at 85 k-points): 41 s on 16 vCPUs (Intel Xeon).", "Together these used 69 vCPU-minutes."]}}